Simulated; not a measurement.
{"formula": "SnGeTe3", "space_group": "P2_1/c", "property": "one free layer's structure and bands, and the energy to peel it off the crystal", "method": {"name": "r²SCAN+rVV10, with HSE06 for the gap that is marked so", "program": "dft", "known_error": "In our tests its exfoliation energies lay within the wide scatter of measurements for three crystals and 35% under the one measurement for a fourth, the gaps of 11 monolayers were on average a fifth narrower than tunnelling spectra give on a substrate (which itself narrows them), and the ionisation energies of three dichalcogenides were within 0.15 eV of the usual values on a substrate, so that with the narrow gaps their affinities came out 0.4 to 0.6 eV too large, while wide-gap BN's ionisation energy was 1.5 eV too small. Those tests were all without HSE06."}, "notes": ["X lies along the layer's a, and Y along its b.", "The layer's other figures leave out spin–orbit coupling.", "The shortest contact between the crystal's layers is Te–Te.", "The layer was relaxed with about 14 Å of vacuum between its images, keeping its symmetry, and wasn't tested for distortions or unstable vibrations. Its cell is converged to about 0.3% by its stress, with any steps made between relaxations in fixed cells.", "The space group and the ground state are the bulk crystal's, as are the sizes of the errors in the later notes, though their warnings about the method hold for the layer too."], "caution": "Some of these results are doubtful; see the notes after them.", "values": {"exfoliation_energy_meV_per_Å2": null, "exfoliation_energy_without_relaxing_the_layer_meV_per_Å2": 28.2, "layer_band_gap_eV": null, "layer_spacing_in_the_crystal_Å": 7.62, "shortest_contact_between_layers_Å": 3.67}, "structure": {"free_layer": {"layer_group_in_its_standard_setting": "p2_1/b11", "cell": {"a": 7.784, "b": 11.032, "gamma": 90.0}, "columns": ["element", "x", "y", "height_Å"], "atoms": [["Sn", 0.2299, 0.4306, -0.829], ["Sn", 0.7299, 0.0694, -0.829], ["Sn", 0.2701, 0.9306, 0.829], ["Sn", 0.7701, 0.5694, 0.829], ["Ge", 0.4191, 0.7941, -2.594], ["Ge", 0.9191, 0.7059, -2.594], ["Ge", 0.0809, 0.2941, 2.594], ["Ge", 0.5809, 0.2059, 2.594], ["Te", 0.1861, 0.7042, -4.16], ["Te", 0.6861, 0.7958, -4.16], ["Te", 0.3467, 0.0146, -1.855], ["Te", 0.8467, 0.4854, -1.855], ["Te", 0.4251, 0.6826, -0.337], ["Te", 0.9252, 0.8174, -0.337], ["Te", 0.0749, 0.1826, 0.337], ["Te", 0.5749, 0.3174, 0.337], ["Te", 0.1533, 0.5146, 1.855], ["Te", 0.6533, 0.9854, 1.855], ["Te", 0.3139, 0.2042, 4.16], ["Te", 0.8139, 0.2958, 4.16]], "relaxed_in": "r²SCAN+rVV10"}, "bulk_crystal": {"cell": {"a": 7.904, "b": 11.053, "c": 7.943, "beta": 105.32}, "sites": [["Sn", "4e", 0.1352, 0.1017, 0.2275], ["Ge", "4e", 0.3289, 0.7024, 0.5191], ["Te", "4e", 0.0379, 0.68, 0.9584], ["Te", "4e", 0.2225, 0.4899, 0.3937], ["Te", "4e", 0.4734, 0.1896, 0.6554]], "relaxed_in": "r²SCAN+rVV10", "starting_structure": "a guess, made by putting other elements into another crystal's structure, and relaxing or resizing it with learned potentials"}}, "ground_state": {"method": "r²SCAN+rVV10", "program": "dft", "energy_above_hull_meV_per_atom": 47, "magnetic_order": "none"}, "notes_on_the_results": {"notes": ["As the free layer relaxes it breaks or forms bonds (Sn–Te goes from 3.79 to 3.21 Å), so it's no longer the crystal's layer. So the relaxed layer's figures are unreliable, and none is given as a value. Its structure is given as its runs left it.", "The layer changes its shape when it's freed, with atoms moving by up to 0.5 Å.", "The layer's gap comes out indirect, with its valence top at Γ and its conduction bottom at a point 0.4 of the way from Γ to Y, but by under 0.1 eV, too little for the method to settle.", "In HSE06, by the DFT code, at the same positions and without spin–orbit coupling, the layer's gap is 1.28 eV, direct or nearly so. The crystal's gap in HSE06 is 0.77 eV.", "In the DFT code's r²SCAN+rVV10, the layer's gap is 0.93 eV with spin–orbit coupling and 0.93 eV without.", "The remaining notes are on the crystal's structure and ground state.", "The crystal's relaxation moved far from the starting structure.", "The crystal lies 47 meV per atom above another structure of this formula, one from Alexandria in space group P-31m.", "In r²SCAN+rVV10, a gap as narrow as this crystal's is often half the real one, or less."]}, "run_times": {"this_property": ["r²SCAN+rVV10 single point, 13 runs (20 atoms): from 12 s (8 k-points, cell with vacuum) to 57 s (60 k-points) on 16 vCPUs, summing to 5.3 min.", "r²SCAN+rVV10 relaxation in a fixed cell, 4 runs (20 atoms, 12 k-points, cell with vacuum): from 43 s (6 steps) to 94 s (10 steps) on 16 vCPUs, summing to 4.1 min.", "r²SCAN+rVV10 single point with band energies, 8 runs (20 atoms, 12 k-points, cell with vacuum): from 29 s (bands at 4 k-points) to 2.5 min (bands at 22 k-points) on 16 vCPUs (Intel Xeon), summing to 8.5 min.", "HSE06 single point with band energies, 2 runs (20 atoms, bands at 4 k-points): 1.7 min (4 k-points, cell with vacuum) and 1.7 min (24 k-points) on 32 vCPUs (Intel Xeon).", "r²SCAN+rVV10+SOC single point with band energies (20 atoms, 8 k-points, bands at 16 k-points, cell with vacuum): 1.8 min on 16 vCPUs (Intel Xeon).", "Together these used 7.1 vCPU-hours."]}}